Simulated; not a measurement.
{"material": "amorphous Ca₀.₉Hf₀.₁O₁.₁ on monolayer WS₂", "family": "amorphous insulators on monolayer channels", "design": {"channel": "WS2", "host": "Ca", "guest": "Hf", "share": 0.1, "nitrogen": 0}, "what": "one periodic stack of partly crystallised Ca₀.₉Hf₀.₁O₁.₁ and monolayer WS₂, with two interfaces", "formula": "Ca52Hf6W12H8O68S24", "method": "A stack is periodic, with one perfect trigonal prismatic sheet of 12 formula units between the two faces of a film of the insulator. The film was melted and quenched alone by the learned potential PET-MAD, with every mass set to 25 u, and four hydrogens on each face, which extra anions balance (two H₂O in an oxide). Restraints kept it within 21 Å, the anions apart, and each hydrogen on an anion near its face. That potential, with D3's dispersion, laid the sheet on the film and set the stack's height. Then r²SCAN+rVV10 relaxed its atoms for up to about eight steps at Γ, and r²SCAN at one other k-point lined up the sheet and the film's middle by the potentials at their atoms. The insulator's edges are medians over 6 cells of the glass alone, which PET-MAD quenched and r²SCAN relaxed. They are from PBE0 with 1/ε∞ of exact exchange, in one snapshot of PET-MAD's zero-point and 300 K vibrations. The sheet is cut from the 2H crystal, as r²SCAN+rVV10 relaxes that. Its edges are the free sheet's in HSE06, each moved as spin–orbit coupling moves r²SCAN's. The code is our DFT code, but for the crystal, the spin–orbit shifts and the glass's ε∞, which are VASP's.", "check_against_measurements": {"summary": "This method failed its check, against 20 barriers for holes by photoemission on MoS₂ and WS₂ of one or more layers. A change of insulator was 1.31 eV off (root mean square), where 0.5 was allowed and predicting no change gives 1.28. The values were 1.0 eV off, and the worst, one each of TiO₂ and ZnO, 2.5 eV. Three changes of channel on silica were 0.95 eV off, against 0.57. Six conduction edges by internal photoemission were from 0.4 eV too low to 1.4 eV too high. These figures are from before hydrogen was tethered to the anions in the melt. The channel's gap, which the barrier for electrons subtracts, is unchecked, as are the density, the permittivity and the bonds.", "properties": {}}, "caveats": ["The barriers rest on the dipoles of the film's faces, which the potential and the assumed amount of hydrogen set, and the standard errors leave that out. The potential feels no long-range field, and nothing keeps a film unpolarised. So a stack's barriers are for the film's middle, between faces whose own can differ by 2 eV. An insulator that is grown on a sheet may meet it quite differently, and its screening of the sheet's gap isn't included.", "A stack has a gap if r²SCAN gives it over 0.3 eV at its one k-point. The others are averaged in, and the mean is unsound if they are the majority.", "By our own rule, a cell is partly crystallised if its cations' strongest Bragg peak is over half a perfect crystal's. Glassy ones have 0.15 to 0.4 of it, and some lie between.", "The hybrid's gaps of these glasses can miss those of real films by about 2 eV either way. Silica's is 9.9 eV against a measured 8.9 (Afanas'ev and Stesmans, 2000).", "The quick quench leaves defects in some films, such as molecules of water, or silicon with under four anions."], "caution": "Some of these results are doubtful; see the notes after them.", "this_stack": {"electron_barrier_ev": 2.383, "hole_barrier_ev": 0.44, "r2scan_gap_at_one_k_point_ev": 1.292}, "mean_of_all_stacks": {"electron_barrier_ev": 2.823, "hole_barrier_ev": 0.002, "percent_with_a_gap": 93.75}, "partly_crystallised": true, "strongest_bragg_peak_of_the_cations": 0.86, "closest_pair_across_without_hydrogen": {"atoms": "S–O", "angstrom": 2.8}, "hydrogens_on_no_anion": 0, "oxygens_with_two_or_more_hydrogens": 0, "quench_ps": 14.7, "structure_from_learned_potential": {"lattice_angstrom": [[10.97, 0.0, 0.0], [-5.485, 9.5, 0.0], [0.0, 0.0, 25.328]], "sites_fractional": [["W", 0.1669, 0.6658, 0.0651], ["S", 0.835, 0.3322, 0.0039], ["S", 0.8331, 0.3336, 0.1275], ["W", 0.3326, 0.999, 0.0649], ["S", 0.9991, 0.6654, 0.0036], ["S", 0.999, 0.6641, 0.1257], ["W", 0.1663, 0.1653, 0.0662], ["S", 0.834, 0.8347, 0.0069], ["S", 0.8342, 0.8318, 0.1284], ["W", 0.3333, 0.4997, 0.0662], ["S", 0.9994, 0.1656, 0.0047], ["S", 0.0015, 0.1671, 0.1288], ["W", 0.4998, 0.8327, 0.0656], ["S", 0.1671, 0.4989, 0.0042], ["S", 0.1668, 0.5003, 0.1274], ["W", 0.5012, 0.3354, 0.0652], ["S", 0.1664, 0.9993, 0.0035], ["S", 0.1672, 0.999, 0.127], ["W", 0.6664, 0.6652, 0.0665], ["S", 0.3323, 0.3328, 0.0047], ["S", 0.3349, 0.3331, 0.1276], ["W", 0.8337, 0.0008, 0.0675], ["S", 0.5004, 0.6657, 0.0041], ["S", 0.5004, 0.6665, 0.1274], ["W", 0.6688, 0.1659, 0.0656], ["S", 0.3334, 0.8326, 0.0031], ["S", 0.3325, 0.8331, 0.1267], ["W", 0.8324, 0.4982, 0.0649], ["S", 0.5016, 0.1672, 0.0043], ["S", 0.5022, 0.1687, 0.1251], ["W", 0.0015, 0.8331, 0.0658], ["S", 0.6675, 0.5013, 0.0032], ["S", 0.6674, 0.4994, 0.1273], ["W", 0.0004, 0.3325, 0.0663], ["S", 0.6679, 0.9987, 0.0043], ["S", 0.6645, 0.9988, 0.1283], ["Ca", 0.8684, 0.6759, 0.4061], ["O", 0.4162, 0.4337, 0.884], ["Ca", 0.2551, 0.7918, 0.53], ["Ca", 0.8234, 0.2897, 0.6493], ["O", 0.1159, 0.1004, 0.8728], ["Ca", 0.1995, 0.2883, 0.6655], ["O", 0.1041, 0.8418, 0.4386], ["Hf", 0.2028, 0.1697, 0.5533], ["O", 0.9086, 0.6257, 0.8015], ["O", 0.0178, 0.1672, 0.3637], ["Ca", 0.243, 0.9546, 0.6329], ["O", 0.9259, 0.2453, 0.4643], ["Ca", 0.1508, 0.6469, 0.4165], ["Ca", 0.7375, 0.9358, 0.352], ["Ca", 0.527, 0.1375, 0.5452], ["Ca", 0.4755, 0.5923, 0.5986], ["O", 0.5643, 0.3143, 0.8067], ["O", 0.0402, 0.2013, 0.7381], ["O", 0.8838, 0.8981, 0.7853], ["O", 0.2153, 0.2117, 0.4716], ["Ca", 0.8682, 0.8076, 0.2719], ["Hf", 0.5909, 0.5213, 0.3005], ["O", 0.7618, 0.0666, 0.8304], ["O", 0.5313, 0.449, 0.4029], ["O", 0.1339, 0.0802, 0.6273], ["O", 0.6347, 0.2823, 0.4736], ["O", 0.4361, 0.9665, 0.4677], ["O", 0.7923, 0.6005, 0.3253], ["Ca", 0.679, 0.5218, 0.8607], ["O", 0.6825, 0.1945, 0.7189], ["O", 0.107, 0.5774, 0.5015], ["Hf", 0.9526, 0.307, 0.3804], ["Ca", 0.3492, 0.1774, 0.8464], ["O", 0.958, 0.8114, 0.6951], ["Ca", 0.478, 0.4211, 0.7529], ["Ca", 0.4183, 0.9193, 0.3722], ["O", 0.4455, 0.7401, 0.8488], ["Ca", 0.5032, 0.8173, 0.4958], ["Ca", 0.1668, 0.4128, 0.4888], ["Ca", 0.7807, 0.4191, 0.752], ["O", 0.8074, 0.6294, 0.4919], ["Ca", 0.4167, 0.698, 0.7381], ["O", 0.7975, 0.9838, 0.2665], ["O", 0.0895, 0.7454, 0.5941], ["Ca", 0.5757, 0.9436, 0.629], ["O", 0.9672, 0.99, 0.5327], ["O", 0.6548, 0.6335, 0.2366], ["O", 0.1175, 0.4374, 0.8806], ["O", 0.3301, 0.1024, 0.3657], ["O", 0.3464, 0.0361, 0.2262], ["O", 0.723, 0.1531, 0.371], ["Ca", 0.6914, 0.2188, 0.8503], ["Ca", 0.5592, 0.4367, 0.496], ["Ca", 0.8897, 0.1444, 0.5525], ["O", 0.5995, 0.3267, 0.2945], ["Ca", 0.9928, 0.2108, 0.8365], ["O", 0.1886, 0.7428, 0.3336], ["O", 0.9867, 0.509, 0.6867], ["Ca", 0.8982, 0.9311, 0.6314], ["Ca", 0.2823, 0.8194, 0.2513], ["O", 0.6209, 0.6341, 0.7938], ["O", 0.9071, 0.8743, 0.3662], ["O", 0.1645, 0.4419, 0.3945], ["O", 0.23, 0.966, 0.7924], ["Ca", 0.0045, 0.8465, 0.8513], ["Ca", 0.5803, 0.796, 0.2432], ["O", 0.3668, 0.4001, 0.3034], ["Ca", 0.9555, 0.5472, 0.3012], ["Ca", 0.0075, 0.17, 0.2739], ["Ca", 0.1008, 0.7327, 0.7427], ["O", 0.2599, 0.0146, 0.5415], ["O", 0.3015, 0.4501, 0.7842], ["O", 0.6542, 0.0235, 0.544], ["Ca", 0.309, 0.8422, 0.8502], ["Ca", 0.2812, 0.3022, 0.3842], ["O", 0.4064, 0.3222, 0.5722], ["Ca", 0.9697, 0.0359, 0.4381], ["Ca", 0.6808, 0.1543, 0.2814], ["O", 0.318, 0.5291, 0.673], ["O", 0.1033, 0.7281, 0.8869], ["O", 0.5119, 0.6138, 0.5072], ["O", 0.7138, 0.8954, 0.4455], ["O", 0.6827, 0.5264, 0.6999], ["O", 0.3978, 0.752, 0.5807], ["O", 0.3322, 0.6452, 0.2404], ["Ca", 0.0995, 0.4322, 0.7448], ["O", 0.1946, 0.6291, 0.7981], ["O", 0.3904, 0.7226, 0.4106], ["O", 0.9368, 0.3301, 0.2995], ["O", 0.8262, 0.0892, 0.639], ["Hf", 0.997, 0.5346, 0.8546], ["Ca", 0.3267, 0.593, 0.3288], ["Ca", 0.2001, 0.6327, 0.6355], ["O", 0.8128, 0.432, 0.8905], ["Ca", 0.1223, 0.9142, 0.3469], ["Ca", 0.0993, 0.0323, 0.7402], ["Hf", 0.3098, 0.5362, 0.8507], ["O", 0.657, 0.8272, 0.7091], ["O", 0.1261, 0.3019, 0.5702], ["Ca", 0.5387, 0.3169, 0.6407], ["O", 0.033, 0.7366, 0.2447], ["O", 0.4813, 0.0891, 0.6314], ["O", 0.5065, 0.926, 0.293], ["Ca", 0.6826, 0.8419, 0.8449], ["Ca", 0.6848, 0.1011, 0.4569], ["O", 0.354, 0.2206, 0.7052], ["O", 0.7453, 0.3825, 0.5887], ["O", 0.1105, 0.0316, 0.2691], ["Ca", 0.5523, 0.6596, 0.416], ["Ca", 0.3682, 0.1965, 0.2829], ["O", 0.9119, 0.4762, 0.3954], ["Ca", 0.862, 0.4478, 0.5026], ["Ca", 0.861, 0.6112, 0.6319], ["Ca", 0.0204, 0.8153, 0.522], ["O", 0.3174, 0.825, 0.6974], ["Ca", 0.7965, 0.069, 0.7386], ["Ca", 0.6502, 0.333, 0.3837], ["O", 0.7267, 0.7191, 0.6033], ["O", 0.7887, 0.7475, 0.8928], ["Hf", 0.7627, 0.7336, 0.7369], ["Ca", 0.3031, 0.0587, 0.4523], ["Ca", 0.7401, 0.7811, 0.5209], ["O", 0.457, 0.069, 0.8837], ["O", 0.9187, 0.3624, 0.8015], ["O", 0.5743, 0.6936, 0.3286], ["Ca", 0.4468, 0.0787, 0.7274], ["H", 0.3901, 0.0657, 0.1923], ["H", 0.0088, 0.721, 0.2077], ["H", 0.2989, 0.5701, 0.2151], ["H", 0.1505, 0.0077, 0.2395], ["H", 0.4621, 0.0646, 0.9216], ["H", 0.7963, 0.7569, 0.9306], ["H", 0.1125, 0.1143, 0.9102], ["H", 0.4033, 0.4188, 0.9217]]}, "structure_after_r2scan": {"lattice_angstrom": [[10.97, 0.0, 0.0], [-5.485, 9.5, 0.0], [0.0, 0.0, 25.328]], "sites_fractional": [["W", 0.2028, 0.6877, 0.0635], ["S", 0.8707, 0.355, 0.002], ["S", 0.87, 0.3555, 0.1267], ["W", 0.3692, 0.0222, 0.0642], ["S", 0.0349, 0.6873, 0.0019], ["S", 0.0365, 0.6868, 0.1249], ["W", 0.2022, 0.1874, 0.0651], ["S", 0.8705, 0.8573, 0.0048], ["S", 0.871, 0.8549, 0.1277], ["W", 0.3699, 0.5226, 0.0653], ["S", 0.0356, 0.1878, 0.0031], ["S", 0.037, 0.1898, 0.1275], ["W", 0.5365, 0.8552, 0.0643], ["S", 0.2042, 0.5214, 0.0022], ["S", 0.2019, 0.522, 0.1261], ["W", 0.5379, 0.3569, 0.0654], ["S", 0.2028, 0.022, 0.002], ["S", 0.2021, 0.0206, 0.1261], ["W", 0.7031, 0.6879, 0.0658], ["S", 0.3696, 0.3549, 0.0043], ["S", 0.3696, 0.3549, 0.1275], ["W", 0.8697, 0.0226, 0.066], ["S", 0.5371, 0.6881, 0.003], ["S", 0.5367, 0.6895, 0.1271], ["W", 0.7047, 0.1889, 0.0644], ["S", 0.37, 0.8554, 0.0019], ["S", 0.3686, 0.8547, 0.1257], ["W", 0.8687, 0.5205, 0.064], ["S", 0.5384, 0.191, 0.0032], ["S", 0.5379, 0.1889, 0.126], ["W", 0.0371, 0.8549, 0.0644], ["S", 0.7026, 0.5224, 0.0026], ["S", 0.7044, 0.5221, 0.1275], ["W", 0.0366, 0.3555, 0.0645], ["S", 0.7043, 0.0217, 0.0026], ["S", 0.7018, 0.0217, 0.1272], ["Ca", 0.8601, 0.669, 0.4064], ["O", 0.3987, 0.4224, 0.8801], ["Ca", 0.2459, 0.7874, 0.5298], ["Ca", 0.8088, 0.2808, 0.65], ["O", 0.1035, 0.0913, 0.8718], ["Ca", 0.1872, 0.2816, 0.6663], ["O", 0.0979, 0.8366, 0.4382], ["Hf", 0.1949, 0.1645, 0.5538], ["O", 0.8972, 0.6163, 0.8044], ["O", 0.0024, 0.1572, 0.3651], ["Ca", 0.2319, 0.9465, 0.6327], ["O", 0.9177, 0.243, 0.4649], ["Ca", 0.1442, 0.6421, 0.4168], ["Ca", 0.7391, 0.9362, 0.354], ["Ca", 0.52, 0.1342, 0.5465], ["Ca", 0.4613, 0.5833, 0.5972], ["O", 0.5552, 0.3101, 0.8068], ["O", 0.0295, 0.1965, 0.74], ["O", 0.8698, 0.8909, 0.7844], ["O", 0.2065, 0.2058, 0.472], ["Ca", 0.859, 0.8014, 0.2744], ["Hf", 0.5817, 0.5153, 0.2992], ["O", 0.7496, 0.0585, 0.8313], ["O", 0.5215, 0.4438, 0.4021], ["O", 0.1252, 0.075, 0.6279], ["O", 0.6246, 0.2769, 0.4734], ["O", 0.4285, 0.9607, 0.4669], ["O", 0.781, 0.5927, 0.3253], ["Ca", 0.6667, 0.5146, 0.8597], ["O", 0.6725, 0.1876, 0.721], ["O", 0.0983, 0.5723, 0.5016], ["Hf", 0.9438, 0.3024, 0.3823], ["Ca", 0.3359, 0.1696, 0.8433], ["O", 0.9448, 0.8033, 0.6951], ["Ca", 0.4665, 0.4156, 0.7534], ["Ca", 0.4142, 0.9163, 0.3721], ["O", 0.433, 0.7341, 0.8557], ["Ca", 0.4943, 0.8118, 0.4955], ["Ca", 0.1605, 0.4089, 0.4895], ["Ca", 0.7701, 0.4142, 0.7521], ["O", 0.798, 0.624, 0.4919], ["Ca", 0.403, 0.6882, 0.7349], ["O", 0.7916, 0.9821, 0.2668], ["O", 0.0773, 0.7379, 0.594], ["Ca", 0.5672, 0.9354, 0.6287], ["O", 0.9576, 0.9833, 0.5333], ["O", 0.6469, 0.6295, 0.2351], ["O", 0.1047, 0.4286, 0.8827], ["O", 0.3253, 0.0992, 0.3658], ["O", 0.3385, 0.0325, 0.2209], ["O", 0.714, 0.1475, 0.3718], ["Ca", 0.6793, 0.2118, 0.8486], ["Ca", 0.55, 0.4315, 0.4962], ["Ca", 0.8823, 0.1398, 0.5529], ["O", 0.5914, 0.3209, 0.2931], ["Ca", 0.9798, 0.2021, 0.8365], ["O", 0.1813, 0.7371, 0.3333], ["O", 0.9724, 0.5016, 0.688], ["Ca", 0.8897, 0.9254, 0.6306], ["Ca", 0.2733, 0.8156, 0.2517], ["O", 0.6105, 0.629, 0.7935], ["O", 0.9006, 0.8671, 0.3656], ["O", 0.1561, 0.4355, 0.3945], ["O", 0.2136, 0.9538, 0.7931], ["Ca", 0.9908, 0.8385, 0.8506], ["Ca", 0.5736, 0.7943, 0.2468], ["O", 0.3575, 0.3927, 0.3023], ["Ca", 0.946, 0.5407, 0.3025], ["Ca", 0.0033, 0.1671, 0.2768], ["Ca", 0.0883, 0.7255, 0.7433], ["O", 0.2515, 0.0093, 0.5417], ["O", 0.2934, 0.4536, 0.7817], ["O", 0.6464, 0.0186, 0.5444], ["Ca", 0.2961, 0.8358, 0.8513], ["Ca", 0.2753, 0.2978, 0.385], ["O", 0.398, 0.3162, 0.5724], ["Ca", 0.963, 0.0303, 0.4398], ["Ca", 0.6805, 0.1528, 0.2837], ["O", 0.3042, 0.5216, 0.6708], ["O", 0.0907, 0.7211, 0.8898], ["O", 0.5012, 0.6075, 0.5065], ["O", 0.7068, 0.8911, 0.4457], ["O", 0.67, 0.5195, 0.7002], ["O", 0.3872, 0.7466, 0.5803], ["O", 0.3268, 0.644, 0.2398], ["Ca", 0.0848, 0.4254, 0.7456], ["O", 0.1813, 0.6212, 0.8014], ["O", 0.3835, 0.7167, 0.4096], ["O", 0.9296, 0.325, 0.3004], ["O", 0.819, 0.0848, 0.6399], ["Hf", 0.9829, 0.5259, 0.8568], ["Ca", 0.3168, 0.5873, 0.3298], ["Ca", 0.185, 0.6232, 0.6341], ["O", 0.7985, 0.4228, 0.8936], ["Ca", 0.1168, 0.9089, 0.3483], ["Ca", 0.0868, 0.0249, 0.7399], ["Hf", 0.2938, 0.5327, 0.8495], ["O", 0.6417, 0.8205, 0.7083], ["O", 0.1186, 0.297, 0.5701], ["Ca", 0.5266, 0.3107, 0.6418], ["O", 0.0228, 0.7308, 0.245], ["O", 0.4723, 0.0825, 0.6328], ["O", 0.4964, 0.9278, 0.2903], ["Ca", 0.6685, 0.8328, 0.8442], ["Ca", 0.6759, 0.0966, 0.4579], ["O", 0.3412, 0.2117, 0.7075], ["O", 0.7321, 0.3752, 0.5889], ["O", 0.1049, 0.0267, 0.2695], ["Ca", 0.5468, 0.6565, 0.4158], ["Ca", 0.3604, 0.1886, 0.2825], ["O", 0.904, 0.4716, 0.3954], ["Ca", 0.8526, 0.4424, 0.5032], ["Ca", 0.8488, 0.605, 0.6319], ["Ca", 0.0115, 0.8092, 0.5216], ["O", 0.3013, 0.814, 0.6974], ["Ca", 0.7852, 0.0606, 0.7387], ["Ca", 0.6384, 0.3262, 0.3837], ["O", 0.7145, 0.7131, 0.6038], ["O", 0.7744, 0.7399, 0.8938], ["Hf", 0.7482, 0.7276, 0.7353], ["Ca", 0.2976, 0.0549, 0.453], ["Ca", 0.7299, 0.7748, 0.5213], ["O", 0.4435, 0.0648, 0.8834], ["O", 0.906, 0.3564, 0.8036], ["O", 0.568, 0.6897, 0.3277], ["Ca", 0.4362, 0.0695, 0.7269], ["H", 0.4262, 0.0681, 0.2023], ["H", 0.992, 0.7119, 0.2088], ["H", 0.3012, 0.5595, 0.2203], ["H", 0.1347, 0.999, 0.238], ["H", 0.4531, 0.0576, 0.9209], ["H", 0.7862, 0.7486, 0.9313], ["H", 0.1064, 0.1153, 0.9086], ["H", 0.3844, 0.4058, 0.9177]]}, "definitions": "The barrier for holes is the channel's valence edge less the insulator's, and that for electrons is the insulator's conduction edge less the channel's. By our own rule, the glass's valence edge passes over one filled level for every 20 anions, which in oxides usually puts it 0.2 to 0.7 eV under the highest, and with nitrogen can put it further. Its conduction edge passes over up to as many empty levels that are spread over fewer than ten atoms.", "notes_on_the_results": {"caveats": ["Half or more of this design's stacks partly crystallised, so its mean barriers aren't those of a wholly amorphous insulator."]}, "run_times": ["r²SCAN and HSE06 on the channel in our DFT code, 2 runs (3 to 12 atoms): 22 to 28 s each on 16 vCPUs (AMD EPYC, Intel Xeon).", "melt, quench and vibrations of the glass with PET-MAD, 6 runs (109 atoms): 2,020 to 2,781 s each on 4 vCPUs (AMD EPYC).", "r²SCAN relaxation of the glass in our DFT code, 6 runs (109 atoms): 121 to 894 s each on 16 vCPUs (AMD EPYC).", "levels of the glass in our DFT code, once with HSE06 and twice with dielectric-dependent PBE0, 6 runs (109 atoms): 330 to 530 s each on 16 vCPUs (AMD EPYC).", "melt and quench of the film with PET-MAD, 16 runs (134 atoms): 1,452 to 2,256 s each on 4 vCPUs (AMD EPYC, Intel Xeon).", "relaxation of the sheet on the film with PET-MAD and D3, 16 runs (170 atoms): 357 to 1,421 s each on 4 vCPUs (AMD EPYC, Intel Xeon).", "r²SCAN+rVV10 relaxation of the stack in our DFT code, 16 runs (170 atoms): 91 to 228 s each on 16 vCPUs (AMD EPYC, Intel Xeon)."]}